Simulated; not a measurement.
{"formula": "Cs2RbLaCl6", "space_group": "C2/m", "property": "effective masses", "method": {"name": "r²SCAN+rVV10 without spin–orbit coupling or phonons, as the bare bands' conductivity masses, averaged over each edge's carriers at 300 K", "program": "The DFT code and BoltzTraP2 26.3.1"}, "notes": ["A carrier's mass is the harmonic mean over directions.", "The distance to the next band is the least at one k-point, among the states within 0.1 eV of the edge.", "A density-of-states mass gives the effective density of states at 300 K, and can lie under the conductivity mass where a band isn't parabolic.", "Values are capped at 50 mₑ. A heavier mass is only rough, and the interpolation's noise can make it far too light.", "Coordinates of k are in the reciprocal axes of the conventional cell.", "The remaining notes are on the crystal's structure and ground state.", "The gap of a halide in r²SCAN+rVV10 is typically 25 to 35% too narrow, by our tests."], "caution": "Some of these results are doubtful; see the notes after them.", "values": {"electron_mass_mₑ": "over 50", "electron_masses_by_direction_mₑ": {"at 7° from c": "over 50", "along b": "over 50", "at 7° from the normal to the bc plane": "over 50"}, "electron_density_of_states_mass_mₑ": 31, "effective_density_of_conduction_states_at_300_K_per_cm3": 4.4e+21, "conduction_bottom_at": "zone-boundary point k = (1, 0, −0.5)", "distance_to_the_next_conduction_band_eV": 0.07, "hole_mass_mₑ": 6.7, "hole_masses_by_direction_mₑ": {"normal to the ab plane": 5.5, "along b": 7.2, "along a": 7.9}, "hole_density_of_states_mass_mₑ": 6.0, "effective_density_of_valence_states_at_300_K_per_cm3": 3.6e+20, "valence_top_at": "zone-boundary point k = (0, 0, 0.5)", "distance_to_the_next_valence_band_eV": 0.0}, "structure": {"cell": {"a": 13.578, "b": 7.851, "c": 8.383, "beta": 122.95}, "sites": [["Cs", "4i", 0.2411, 0, 0.7345], ["Rb", "2a", 0, 0, 0], ["La", "2d", 0, 0.5, 0.5], ["Cl", "4i", 0.274, 0, 0.1739], ["Cl", "8j", 0.0643, 0.2533, 0.3362]], "relaxed_in": "r²SCAN+rVV10", "starting_structure": "a calculated one from the Alexandria database"}, "ground_state": {"method": "r²SCAN+rVV10", "program": "dft", "energy_above_hull_meV_per_atom": 45, "magnetic_order": "none"}, "notes_on_the_results": {"notes": ["The conduction band comes within 0.02 eV of its bottom at the zone-boundary point k = (0, 0, 0.5) too.", "Electrons, whose edge lies at the zone-boundary point k = (1, 0, −0.5): 800 mₑ at 7° from c, 1100 along b and 3000 at 7° from the normal to the bc plane, with a harmonic mean of 1200. Their band comes within 0.02 eV of that edge at the zone-boundary point k = (0, 0, 0.5), where the gap counts as direct. Their density-of-states mass, with all bands and valleys, is 31.2 mₑ. At the edge's own wavevector, the next band lies 0.08 eV higher. Among the states within 0.1 eV of the edge, that vertical distance falls to about 0.07 eV.", "HSE06 puts the conduction bottom at Γ, so the electrons' masses may differ from these."], "on_the_method": {"known_error": "We have no test on bands as narrow as its electrons' and holes', whose masses depend strongly on the functional, and whose real carriers often hop as small polarons."}}, "run_times": {"this_property": ["r²SCAN+rVV10 single point with band energies, 5 runs (10 atoms, 3×3×3 k-mesh): from 6 s (bands at 116 k-points) to 41 s (bands at 320 k-points) on 16 vCPUs (Intel Xeon), summing to 2.1 min.", "BoltzTraP2, band interpolation and Boltzmann transport (10 atoms, 17 bands, 413 irreducible k-points): 8 s on 4 vCPUs (AMD EPYC).", "Together these used 35 vCPU-minutes."]}}